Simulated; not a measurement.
{"title": "A matched pair for the selective deposition of Mo: MoO₂Cl₂, with aniline as the inhibitor, on oxidised Co and on HfO₂", "precursor": "MoO₂Cl₂ [dichlorodioxomolybdenum]", "inhibitor": "aniline", "co-reactant": "H₂ [hydrogen]", "series": ["Selective deposition: MoO₂Cl₂ [dichlorodioxomolybdenum], after aniline, on two surfaces. The first is each member in turn, and the second is amorphous HfO₂ with 6.7 OH per nm²", "Selective deposition: MoO₂Cl₂ [dichlorodioxomolybdenum], after each inhibitor, on two surfaces. The first is wurtzite CoO(0001) with 5.7 bridging OH per nm² (a model of cobalt's native oxide), and the second is amorphous HfO₂ with 6.7 OH per nm²"], "method": "Plane-wave PAW DFT, on periodic slabs. Learned potentials quenched any glass and proposed the poses and paths, and r²SCAN+rVV10 refined the lowest, so it gives the structures, bond lengths and charges. The other functionals' energies are single points on those structures, with hybrids only where the slab has a gap. A lower pose or path may exist, and only a few sorts of first reaction were searched. On a layer those were up to three sorts at what is left of the surface, and one attack on the inhibitor.", "known_errors": "Such calculations failed our test of whether they predict a measured selectivity. A kinetic rule, which we fixed beforehand, turned their energies into a call of growth on one surface, on the other, or with no selectivity. It was right for 22 of 50 published cases (44%), where always saying “no selectivity” is right for 25. Of the 25 selective cases it got 6 and had 3 backwards, and it called 9 of the other 25 selective. Where all the functionals agreed it was right for 19 of 38. On 24 further cases it got 11, as does that same guess. This tests the slabs, the energies and that rule together, and says nothing of any one energy's accuracy. The simpler comparisons of rates that are given here weren't tested themselves, and neither they nor the methods' agreement should be read as a forecast of whether or where a film grows. Each surface is one small, ideal patch, which is taken to stay as it is. A rate is that of the most reactive site that was found, however scarce, so a face with few such sites can seem as reactive as one with many. Steps, grain boundaries, dirt, later reactions, the precursor's decomposition in the gas and the growth of nuclei are left out, so a ratio of first steps' rates isn't a film's selectivity. This method's transition states missed our check against measurements: r²SCAN+rVV10 put 18 of 19, mostly of small molecules on silicon and metals, lower against the gas than experiments do, and was off by 0.38 eV on average (76% of their mean size, or 3.7 decades in a rate at 250 °C), and rev-vdW-DF2 by 0.30 eV (59%). A second check judged r²SCAN+rVV10's mean errors by pass marks that we fixed beforehand. Its measurements are mostly of small molecules, and its desorptions mostly of weakly bound ones, near 200 K. The 55 free-energy barriers to desorption from metals were 22% off, mostly too high, which passes, but is no better than guessing one value for all (rev-vdW-DF2 was 30% off, mostly too low, and misses). Without Au and Ag r²SCAN+rVV10's error is 32%, which would miss. The 31 on bare oxides and graphite were 18% off, which passes (rev-vdW-DF2 was 29% off, and misses). The 20 prefactors of desorption were 1.5 decades off, mostly too high, which only just passes, but is no better than guessing one value for all. The 16 free-energy barriers to a first reaction on metals were 26% off, mostly too low, which misses (rev-vdW-DF2 was 26% off, mostly too low, and misses). The 14 free-energy barriers to a layer's decomposition on metals were 51% off, mostly too high, which misses, and is no better than guessing one value for all (rev-vdW-DF2 was 50% off, and misses). The worst was four times too high, in a perfect layer that left its fragments no free site, and 3 more layers gave no value. The 10 chances that a precursor reacts at a collision were 4.2 decades off, too high in 8, which misses, and is no better than guessing one value for all (rev-vdW-DF2 was 4.0 decades off, too high in 8, and misses). About half of those references are our estimates from the dose that saturates a face, whereas the calculation is for its best site. The 12 chances that H₂ or CH₄ reacts at a collision with a metal were 1.6 decades off, too high in 12, which passes (rev-vdW-DF2 was 1.0 decades off, too high in 10, and passes). The 43 full layers' densities were 27% off, which misses. On metals the outcome was right for 42 of 43 molecules that react on heating, and 18 of 27 that leave whole, which misses. Another 5 of its slowest cases hadn't ended. No rate was checked for a precursor of Mo, Ru or Hf, on a native oxide, or for any precursor on a layer. On the cobalt oxide, rev-vdW-DF2 and optB88-vdW nearly close the slab's gap (to 0.1 and 0.2 eV, against 0.9 in r²SCAN+rVV10 and 2.6 in HSE06-D3(BJ)), so their values there deserve less trust. For two layers' loss by heat they put the products 0.4 to 1.1 eV (18 to 36%) below r²SCAN+rVV10's, where HSE06-D3(BJ) put them 0.3 eV above.", "definitions": "Energies are electronic ones, in eV, with no zero-point term. A binding energy, a top and a reaction energy count from the surface and the molecule apart, and are negative where they lie lower. A reaction's top is its highest saddle, or what stands in for one, and its products may lie higher still. Its barrier is that top above the whole molecule's bound state, as it's given. No barrier was searched between that state and the gas or a path's start, so the desorption barrier is taken as the binding's size. A reaction's values are those of the site where its path was followed, and its product may lie lower at another. A table of the fastest reaction's rates takes each method's own fastest at each temperature. But on a layer each reaction's way in from the gas was followed too, and gives the top where it's the harder step. A layer's loss counts from the intact layer, with any co-reactant apart. It's that of one of the better-held molecules, so a weaker one may go sooner, and the last ones later. A method that has no value for it is given r²SCAN+rVV10's in the fates. Those and the uptakes are a freshly dosed layer's, before any co-reactant. A star marks what is bound to the surface, and ·H a molecule or ligand that has taken up a hydrogen.", "rates": {"about": "Rates are by transition-state theory, from each named method's energies on r²SCAN+rVV10's structures, with a value for each temperature. The spread is the range of the methods' logarithms. rev-vdW-DF2 and optB88-vdW are close kin, so their agreement shows little. Gases are ideal, with their translation, rigid rotation, symmetry number and spin. Calculated vibrations are r²SCAN+rVV10's harmonic ones, of the whole molecule and of the surface's light atoms that it engages. A small imaginary one counts as real, and any under 50 cm⁻¹ is raised to that. Vibrations from the clean face are r²SCAN+rVV10's harmonic ones for the same sort of state without the inhibitor, so they leave out any entropy that crowding takes. Estimated vibrations come from a rule of ours, which turns a gas's rigid motions into soft vibrations and is fitted to calculated ones, so their prefactors are only typical ones. On 919 calculated states, most of them outside that fit, it misses the free energy's thermal part by 12% on average (about 13-fold in a rate at 280 °C), and by far more with bulky ligands, so it's shifted to match a like calculated state where there is one. Every site is taken to cover 0.2 nm², to match the calculated one, to ignore its neighbours and to trap each molecule that strikes it while it's empty. Desorption follows from that by detailed balance. “At once” marks a constant over kT/h, about 10¹³ s⁻¹, where this theory fails and no spread is given. A reaction's rate is how fast an unreacted site is converted for good, if that were its only reaction. A product can fall back until its by-product leaves, or until a further step uses it up, which is assumed to take a second. Only the time that a site spends unreacted is counted, so a rate can exceed that step's. A layer's group that leaves as a molecule counts as lost only once it's in the gas. The rate includes the wait for a molecule, so it can't exceed the collisions, and methods that all reach that limit may still differ on the barrier. Tunnelling, other conformers and a weakly bound molecule's free gliding are left out, so the spread isn't the whole error. These are single steps on an ideal face, and not rates of growth.", "celsius": [250, 400, 550], "pressures_Pa": {"precursor": 10, "inhibitor": 100, "co-reactant": 100}}, "surfaces": {"oxidised Co": {"is": "wurtzite CoO(0001) with 5.7 bridging OH per nm² (a model of cobalt's native oxide)", "note": "A real native oxide is disordered, has the metal beneath it, and is closer to Co(OH)₂ and rock-salt CoO, whose Co has six bonds. Wurtzite stands in for those because a rock-salt slab had several orbital states within about 0.1 eV, between which repeated runs differed. No Hubbard U is applied to Co.", "slab's_band_edges_from_the_vacuum_eV": {"r²SCAN+rVV10": {"highest_filled": -4.19, "lowest_empty": -3.25}, "HSE06-D3(BJ)": {"highest_filled": -5.26, "lowest_empty": -2.65}}}, "HfO₂": {"is": "amorphous HfO₂ with 6.7 OH per nm²", "note": "This is one patch of 1.2 nm² of one glass, whose sites differ from each other and from other patches'.", "slab's_band_edges_from_the_vacuum_eV": {"r²SCAN+rVV10": {"highest_filled": -5.69, "lowest_empty": -1.4}, "HSE06-D3(BJ)": {"highest_filled": -6.39, "lowest_empty": -1.07}}}}, "precursor_on_the_clean_surfaces": {"oxidised Co": {"cell": "1.40 nm², 120 atoms before the gas, 1×1 k-points and 540 eV", "doubts": ["Some of these results are doubtful; see the notes after them."], "whole_molecule": {"held_by": "1 bond between its Mo and the face's O, 1 bond between its O and the face's Co, 1 bond between its Cl and the face's Co and 1 hydrogen bond between its O and the face's H", "shortest_distances_Å": {"its Mo to the face's O": 1.79, "its O to the face's Co": 1.95, "its Cl to the face's Co": 2.32}, "its_most_stretched_bond": "Mo–Cl, by 17%", "bader_charge_of_the_bound_molecule_e": -0.59, "binding_energy_eV": {"r²SCAN+rVV10": -3.09, "rev-vdW-DF2": -2.64, "optB88-vdW": -2.84, "HSE06-D3(BJ)": -3.09, "spread": "0.45 eV (15%)"}, "vibrations": "calculated", "desorption": {"log10_prefactor_per_second_at_400_C": 17.4, "log10_rate_constant_per_second": {"r²SCAN+rVV10": [-11.1, -4.7, -0.7], "rev-vdW-DF2": [-6.7, 2.1], "optB88-vdW": [-8.7, -2.9, 0.8], "HSE06-D3(BJ)": [-11.1, -4.7, -0.7]}}}, "fastest_reaction_by_r²SCAN+rVV10_at_400_C": {"equation": "O–H* + MoO₂Cl₂ → O–MoO₂Cl* + HCl", "doubts": ["Some of these results are doubtful; see the notes after them."], "sort": "exchange of its Cl with the face's O–H", "lengths_at_its_top_Å": {"O–H, parting": 1.01, "H–Cl, forming": 1.84, "Mo–O, forming": 2.09}, "reaction_energy_with_the_by_product_in_the_gas_eV": {"r²SCAN+rVV10": -1.49, "rev-vdW-DF2": -1.23, "optB88-vdW": -1.36, "HSE06-D3(BJ)": -1.5, "spread": "0.27 eV (18%)"}, "the_same_with_the_product_settled_to_a_lower_form_which_the_rates_do_not_use_eV": {"r²SCAN+rVV10": -1.61, "optB88-vdW": -1.44, "HSE06-D3(BJ)": -1.61}, "vibrations": "calculated", "log10_prefactor_per_second_at_400_C": 12.1, "notes_on_the_results": {"doubts": ["Another proposed path, which might be lower, came to nothing in DFT."]}}, "other_reactions": [{"equation": "MoO₂Cl₂ → MoO₂Cl* + Cl* (one of its paths)", "no_result": "DFT followed it, but its top, its product or its rate was unsound, so its values are left out. As calculated it wasn't clearly faster than those that are given, though it might be."}, {"equation": "MoO₂Cl₂ → MoO₂Cl* + Cl* (one of its paths)", "r²SCAN+rVV10": {"reaction_energy_eV": -3.1}, "notes_on_the_results": {"doubts": ["At 400 °C its product mostly falls back."]}}], "notes_on_the_results": {"doubts": ["The face has rearranged under the bound molecule, in that 2 of its Co–O and 1 of its O–H bonds parted. The binding includes that, and no barrier to it was searched for."]}}, "HfO₂": {"doubts": ["Some of these results are doubtful; see the notes after them."], "whole_molecule": {"held_by": "2 bonds between its Mo and the face's O, 1 bond between its O and the face's Hf, 1 hydrogen bond between its Cl and the face's H and 1 hydrogen bond between its O and the face's H", "shortest_distances_Å": {"its Mo to the face's O": 2.07, "its O to the face's Hf": 2.21, "its Cl to the face's H": 2.14}, "its_most_stretched_bond": "Mo–Cl, by 9%", "bader_charge_of_the_bound_molecule_e": -0.22, "binding_energy_eV": {"r²SCAN+rVV10": -1.92, "rev-vdW-DF2": -1.5, "optB88-vdW": -1.7, "HSE06-D3(BJ)": -1.88, "ωB97M-V": -1.86, "spread": "0.42 eV (22%)"}, "vibrations": "calculated", "desorption": {"log10_prefactor_per_second_at_400_C": 18.1, "log10_rate_constant_per_second": {"r²SCAN+rVV10": [0.8, 4.7, 7.1], "rev-vdW-DF2": [4.8, 7.8, 9.7], "optB88-vdW": [3.0, 6.4, 8.5], "HSE06-D3(BJ)": [5.0, 7.4], "ωB97M-V": [1.4, 5.1, 7.5]}}}, "fastest_reaction_by_r²SCAN+rVV10_at_400_C": {"equation": "O–H* + MoO₂Cl₂ → O–MoO₂Cl* + HCl", "doubts": ["Some of these results are doubtful; see the notes after them."], "sort": "exchange of its Cl with the face's O–H", "lengths_at_its_top_Å": {"O–H, parting": 1.37, "H–Cl, forming": 1.44, "Mo–O, forming": 1.89}, "reaction_energy_with_the_by_product_in_the_gas_eV": {"r²SCAN+rVV10": -1.02, "rev-vdW-DF2": -0.77, "optB88-vdW": -0.89, "HSE06-D3(BJ)": -1.1, "ωB97M-V": -1.01, "spread": "0.33 eV (32%)"}, "the_same_with_the_product_settled_to_a_lower_form_which_the_rates_do_not_use_eV": {"r²SCAN+rVV10": -1.22, "rev-vdW-DF2": -0.93, "optB88-vdW": -1.05, "HSE06-D3(BJ)": -1.31, "ωB97M-V": -1.21, "spread": "0.38 eV (31%)"}, "desorption_barrier_of_the_by_product_eV": {"r²SCAN+rVV10": 0.36, "rev-vdW-DF2": 0.33, "optB88-vdW": 0.36, "HSE06-D3(BJ)": 0.38, "ωB97M-V": 0.28, "spread": "0.10 eV (28%)"}, "vibrations": "calculated", "log10_prefactor_per_second_at_400_C": 12.4, "notes_on_the_results": {"doubts": ["An approximate top stands in for its transition state, so its rate is rough.", "Its top is a saddle that a separate search of ours found, and wasn't converged again here."]}}, "other_reactions": [{"equation": "MoO₂Cl₂ → MoO₂Cl* + Cl*", "doubts": ["Some of these results are doubtful; see the notes after them."], "r²SCAN+rVV10": {"reaction_energy_eV": -1.87}, "notes_on_the_results": {"doubts": ["At 400 °C its product mostly falls back.", "One of its bonds parts where no saddle was located, so its saddle is that of another stage.", "Its saddle is very loose, or another motion's."]}}, {"equation": "O–H* + MoO₂Cl₂ → O–MoOCl₂(OH)*", "doubts": ["Some of these results are doubtful; see the notes after them."], "r²SCAN+rVV10": {"reaction_energy_eV": -1.96}, "notes_on_the_results": {"doubts": ["At 400 °C its product mostly falls back.", "Its reaction energy is that of a lower form of the product, to which no way was calculated."]}}], "notes_on_the_results": {"doubts": ["D3's coefficients for Mo switch near these structures, by a step of about 0.09 eV for each such atom, so HSE06-D3(BJ)'s values are less sure."]}}}, "inhibitor_on_the_clean_surfaces": {"oxidised Co": {"cell": "1.40 nm², 120 atoms before the gas, 1×1 k-points and 540 eV", "doubts": ["Some of these results are doubtful; see the notes after them."], "whole_molecule": {"held_by": "1 bond between its N and the face's Co and 2 hydrogen bonds between its H and the face's O", "shortest_distances_Å": {"its N to the face's Co": 2.07, "its H to the face's O": 1.69}, "its_most_stretched_bond": "N–H, by 4%", "bader_charge_of_the_bound_molecule_e": 0.07, "binding_energy_eV": {"r²SCAN+rVV10": -1.47, "rev-vdW-DF2": -1.43, "optB88-vdW": -1.58, "HSE06-D3(BJ)": -1.49, "spread": "0.15 eV (10%)"}, "vibrations": "calculated", "desorption": {"log10_prefactor_per_second_at_400_C": 17.8, "log10_rate_constant_per_second": {"r²SCAN+rVV10": [4.8, 7.7, 9.5], "rev-vdW-DF2": [5.2, 8.0, 9.8], "optB88-vdW": [3.7, 6.9, 8.9], "HSE06-D3(BJ)": [4.6, 7.6, 9.4], "spread": [1.5, 1.1, 0.9]}}}, "fastest_reaction_by_r²SCAN+rVV10_at_400_C": {"equation": "OH* + aniline → NHPh* + H₂O", "sort": "condensation of its N–H with the face's O–H group", "lengths_at_its_top_Å": {"N–H, parting": 1.44, "H–O, forming": 1.11, "Co–N, forming": 2.0}, "desorption_barrier_of_the_by_product_eV": {"r²SCAN+rVV10": 0.88, "rev-vdW-DF2": 0.74, "optB88-vdW": 0.77, "HSE06-D3(BJ)": 0.95, "spread": "0.21 eV (24%)"}, "vibrations": "calculated", "log10_prefactor_per_second_at_400_C": 12.7}, "other_reactions": [{"equation": "aniline → NHPh* + H*, by N–H scission", "r²SCAN+rVV10": {"reaction_energy_eV": -0.96}, "notes_on_the_results": {"doubts": ["At 400 °C its product mostly falls back.", "A path with a saddle 0.27 eV lower was passed over, for its poorer product or its other stages."]}}], "notes_on_the_results": {"doubts": ["The face has rearranged under the bound molecule, in that 1 of its Co–O bonds parted. The binding includes that, and no barrier to it was searched for."]}}, "HfO₂": {"whole_molecule": {"held_by": "1 bond between its N and the face's Hf and 1 hydrogen bond between its H and the face's O", "shortest_distances_Å": {"its N to the face's Hf": 2.45, "its H to the face's O": 1.93}, "bader_charge_of_the_bound_molecule_e": 0.05, "binding_energy_eV": {"r²SCAN+rVV10": -1.4, "rev-vdW-DF2": -1.18, "optB88-vdW": -1.42, "HSE06-D3(BJ)": -1.54, "ωB97M-V": -1.5, "spread": "0.36 eV (26%)"}, "vibrations": "calculated", "desorption": {"log10_prefactor_per_second_at_400_C": 18.1, "log10_rate_constant_per_second": {"r²SCAN+rVV10": [6.0, 8.7, 10.4], "rev-vdW-DF2": [8.1, 10.3, 11.7], "optB88-vdW": [5.8, 8.6, 10.3], "HSE06-D3(BJ)": [4.7, 7.7, 9.6], "ωB97M-V": [5.1, 8.0, 9.8], "spread": [3.4, 2.6, 2.1]}}}, "fastest_reaction_by_r²SCAN+rVV10_at_400_C": {"equation": "OH* + aniline → NHPh* + H₂O", "sort": "condensation of its N–H with the face's O–H group", "lengths_at_its_top_Å": {"N–H, parting": 1.44, "H–O, forming": 1.11, "Hf–N, forming": 2.28}, "desorption_barrier_of_the_by_product_eV": {"r²SCAN+rVV10": 0.63, "rev-vdW-DF2": 0.58, "optB88-vdW": 0.65, "HSE06-D3(BJ)": 0.58, "ωB97M-V": 0.6, "spread": "0.07 eV (11%)"}, "vibrations": "calculated", "log10_prefactor_per_second_at_400_C": 13.3}, "other_reactions": [{"equation": "aniline → aniline*, which only swaps a proton with the face", "doubts": ["Some of these results are doubtful; see the notes after them."], "r²SCAN+rVV10": {"reaction_energy_eV": -1.37}, "notes_on_the_results": {"doubts": ["At 400 °C its product mostly falls back.", "Its saddle is very loose, or another motion's.", "Bonds other than its own changed too, and the energies include that.", "Its product is the whole molecule again, so its energy is no scission's, and its rate is only that of the swap."]}}]}}, "inhibitor_layers": {"oxidised Co": {"form": "a layer of C₆H₆N from aniline, held by N–Co bonds, in place of some of the face's OH (aniline + OH* → C₆H₆N* + H₂O)", "doubts": ["Some of these results are doubtful; see the notes after them."], "molecules_in_the_cell": 5, "molecules_per_nm2": 3.6, "height_Å": 4.3, "bonds_to_the_face": {"N–Co": {"for_each_molecule": 1.4, "mean_Å": 2.02}, "C–Co": {"for_each_molecule": 0.4, "mean_Å": 2.29}}, "share_of_the_face_hidden_from_above": 0.86, "widest_opening_from_above_Å": 2.7, "widest_opening_with_one_missing_Å": 2.8, "face's_protons_left_in_the_cell": {"O–H": 3}, "energy_of_adding_the_first_eV": {"r²SCAN+rVV10": -0.07, "rev-vdW-DF2": -0.12, "optB88-vdW": -0.2, "HSE06-D3(BJ)": -0.02, "spread": "0.18 eV"}, "loss_by_heat": {"equation": "C₆H₆N* + H* → aniline", "note": "In r²SCAN+rVV10 its top is crossed far faster than this, and the rate is set by the escape of what leaves.", "reaction_energy_with_the_by_product_adsorbed_eV": {"r²SCAN+rVV10": 0.59, "rev-vdW-DF2": 0.33, "optB88-vdW": 0.37, "HSE06-D3(BJ)": 0.74, "spread": "0.41 eV (69%)"}, "reaction_energy_with_the_by_product_in_the_gas_eV": {"r²SCAN+rVV10": 1.97, "rev-vdW-DF2": 1.27, "optB88-vdW": 1.61, "HSE06-D3(BJ)": 2.31, "spread": "1.04 eV (53%)"}, "vibrations": "calculated", "log10_rate_per_molecule_per_second": {"r²SCAN+rVV10": [-0.4, 3.6, 6.1], "rev-vdW-DF2": [6.0, 7.8, 8.7], "optB88-vdW": [3.0, 6.3, 8.1], "HSE06-D3(BJ)": [-3.7, 1.0, 4.0], "spread": [9.7, 6.8, 4.7]}, "notes_on_the_results": {"doubts": ["A path with a saddle 0.17 eV lower was passed over, for its poorer product or its other stages."]}}, "loss_by_H₂": {"equation": "C₆H₆N* + H₂ → aniline + H*", "doubts": ["Some of these results are doubtful; see the notes after them."], "reaction_energy_with_the_by_product_in_the_gas_eV": {"r²SCAN+rVV10": 1.06, "rev-vdW-DF2": 0.55, "optB88-vdW": 0.85, "HSE06-D3(BJ)": 1.07, "spread": "0.52 eV (49%)"}, "vibrations": "calculated", "log10_rate_per_molecule_per_second": {"r²SCAN+rVV10": [-2.0, 0.0, 0.8], "rev-vdW-DF2": [-0.3, 0.6, 1.1], "optB88-vdW": [-0.6, 0.4, 1.0], "HSE06-D3(BJ)": [-2.1, 0.0, 0.8], "spread": [1.8, 0.6, 0.3]}, "notes_on_the_results": {"doubts": ["Bonds changed as its surface was relaxed, so that may differ from its description.", "This is of H₂'s binding. The face has rearranged under the bound molecule, in that 1 of its Co–C bonds parted. The binding includes that, and no barrier to it was searched for."]}}, "notes_on_the_results": {"doubts": ["The layer with a hole lies 0.4 eV above the best packing of as many molecules, and one of its face's atoms is 2.8 Å from its place on the clean face. So the hole may be more reactive than a site that was never filled."]}}, "HfO₂": {"form": "a layer of C₆H₆N from aniline, held by N–Hf bonds, in place of some of the face's OH (aniline + OH* → C₆H₆N* + H₂O)", "molecules_in_the_cell": 5, "molecules_per_nm2": 4.2, "height_Å": 4.2, "bonds_to_the_face": {"N–Hf": {"for_each_molecule": 1.6, "mean_Å": 2.26}}, "share_of_the_face_hidden_from_above": 0.95, "widest_opening_from_above_Å": 1.2, "widest_opening_with_one_missing_Å": 2.3, "face's_protons_left_in_the_cell": {"O–H": 3}, "energy_of_adding_the_first_eV": {"r²SCAN+rVV10": 0.23, "rev-vdW-DF2": 0.34, "optB88-vdW": 0.24, "HSE06-D3(BJ)": 0.04, "ωB97M-V": 0.19, "spread": "0.30 eV (130%)"}, "loss_by_heat": {"equation": "C₆H₆N* + H* → aniline", "doubts": ["Some of these results are doubtful; see the notes after them."], "reaction_energy_with_the_by_product_in_the_gas_eV": {"r²SCAN+rVV10": 1.11, "rev-vdW-DF2": 0.84, "optB88-vdW": 1.06, "HSE06-D3(BJ)": 1.26, "ωB97M-V": 1.13, "spread": "0.42 eV (38%)"}, "vibrations": "calculated and estimated", "log10_rate_per_molecule_per_second": {"r²SCAN+rVV10": [4.8, 7.6, 9.0], "rev-vdW-DF2": [6.7, 8.4, 9.4], "optB88-vdW": [4.2, 7.2, 9.0], "HSE06-D3(BJ)": [3.6, 6.8, 8.6], "ωB97M-V": [3.7, 6.9, 8.7], "spread": [3.1, 1.6, 0.8]}, "notes_on_the_results": {"doubts": ["A stretch of its way has no located saddle, and a higher one may lie there.", "Its top has no imaginary vibration among the atoms that were moved, so it's very flat, or needs more of the face to move.", "The layer is crowded, in that its weakest molecule gains 0.5 eV less than a lone one in r²SCAN+rVV10. Any one molecule's loss can relieve that, so a fast loss may only thin the layer."]}}, "loss_by_H₂": {"equation": "C₆H₆N* + H₂ → aniline + H*", "doubts": ["Some of these results are doubtful; see the notes after them."], "reaction_energy_with_the_by_product_in_the_gas_eV": {"r²SCAN+rVV10": 1.56, "rev-vdW-DF2": 1.39, "optB88-vdW": 1.67, "HSE06-D3(BJ)": 1.59, "ωB97M-V": 1.56, "spread": "0.28 eV (18%)"}, "vibrations": "calculated", "log10_rate_per_molecule_per_second": {"r²SCAN+rVV10": [-6.9, -4.4, -3.0], "rev-vdW-DF2": [-6.7, -4.5, -3.0], "optB88-vdW": [-7.7, -4.7, -3.2], "HSE06-D3(BJ)": [-6.9, -4.2, -2.8], "ωB97M-V": [-7.1, -4.7, -3.2], "spread": [1.0, 0.5, 0.4]}, "notes_on_the_results": {"doubts": ["A path with a saddle 0.15 eV lower was passed over, for its poorer product or its other stages.", "The layer is crowded, in that its weakest molecule gains 0.5 eV less than a lone one in r²SCAN+rVV10. Any one molecule's loss can relieve that, so a fast loss may only thin the layer."]}}, "notes_on_the_results": {"doubts": ["At 200 °C, with the inhibitor at 100 Pa and what it gives off at 0.1 Pa, this layer's free energy is about 1.2 eV a cell above that of the clean face, by r²SCAN+rVV10 and a lone molecule's thermal terms. So it would fill only with more of the inhibitor, or less of that gas."]}}}, "precursor_on_a_full_layer": {"oxidised Co": {"note": "These take the layer as given, though r²SCAN+rVV10 doesn't show it to stay at 400 or 550 °C.", "cell": "1.40 nm², with 175 atoms in the slab and its layer, 1×1 k-points and a cutoff of 540 eV", "doubts": ["Some of these results are doubtful; see the notes after them."], "whole_molecule": {"held_by": "bonding of its Mo to the face's O, bonding of its O to the face's Co, hydrogen bonding of its Cl to the face's H and hydrogen bonding of its O to an inhibitor's H", "shortest_distances_Å": {"its Mo to the face's O": 2.04}, "height_of_its_Mo_above_the_undisturbed_layer's_highest_heavy_atom_Å": -2.5, "bader_charge_of_the_bound_molecule_e": -0.31, "binding_energy_eV": {"r²SCAN+rVV10": -1.95, "rev-vdW-DF2": -1.87, "optB88-vdW": -2.09, "HSE06-D3(BJ)": -1.93, "spread": "0.22 eV (11%)"}, "vibrations": "estimated", "desorption": {"log10_prefactor_per_second_at_400_C": 17.9, "log10_rate_constant_per_second": {"r²SCAN+rVV10": [-0.6, 3.5, 6.1], "rev-vdW-DF2": [0.2, 4.2, 6.7], "optB88-vdW": [-2.0, 2.5, 5.3], "HSE06-D3(BJ)": [-0.4, 3.7, 6.3], "spread": [2.2, 1.7, 1.4]}}}, "fastest_reaction_by_r²SCAN+rVV10_at_400_C": {"equation": "O–H* + MoO₂Cl₂ → O–MoO₂Cl* + HCl", "doubts": ["Some of these results are doubtful; see the notes after them."], "sort": "exchange of its Cl with the face's O–H", "lengths_at_its_top_Å": {"O–H, parting": 1.56, "H–Cl, forming": 1.37, "Mo–O, forming": 1.85}, "reaction_energy_with_the_by_product_in_the_gas_eV": {"r²SCAN+rVV10": -1.12, "rev-vdW-DF2": -1.18, "optB88-vdW": -1.33, "HSE06-D3(BJ)": -1.23, "spread": "0.21 eV (19%)"}, "desorption_barrier_of_the_by_product_eV": {"r²SCAN+rVV10": 0.47, "rev-vdW-DF2": 0.47, "optB88-vdW": 0.51, "HSE06-D3(BJ)": 0.45, "spread": "0.06 eV (13%)"}, "vibrations": "calculated and from the clean face and estimated", "log10_prefactor_per_second_at_400_C": 13.2, "notes_on_the_results": {"doubts": ["Other bonds changed too, or an inhibitor was pushed up, and the energies include that."]}}, "other_reactions": [{"equation": "[C₆H₅N]H* + MoO₂Cl₂ → [C₆H₅N]MoOCl₂(OH)*, where the inhibitor's group is in square brackets", "doubts": ["Some of these results are doubtful; see the notes after them."], "notes_on_the_results": {"doubts": ["At 400 °C its product mostly falls back.", "Its saddle wasn't followed down to the reactants and the products.", "In r²SCAN+rVV10 the precursor's Mo has a moment of 0.8 in the reaction's top, against 0.0 in the gas, and the cell's gap has closed. So it has probably traded an electron with the face, which semilocal functionals make too easy.", "Other bonds changed too, or an inhibitor was pushed up, and the energies include that."]}}], "notes_on_the_results": {"doubts": ["Other bonds changed too, or an inhibitor was pushed up, and the energies include that.", "D3's coefficients for Mo switch near these structures, by a step of about 0.15 eV for each such atom, so HSE06-D3(BJ)'s values are less sure."]}}, "HfO₂": {"note": "These take the layer as given, though r²SCAN+rVV10 doesn't show it to stay at 250 or 400 or 550 °C.", "doubts": ["Some of these results are doubtful; see the notes after them."], "not_searched": ["The clean face's reaction O–H* + MoO₂Cl₂ → O–MoOCl₂(OH)* wasn't searched here."], "whole_molecule": {"held_by": "hydrogen bonding of its O to an inhibitor's H", "shortest_distances_Å": {"its O to an inhibitor's H": 2.2}, "height_of_its_Mo_above_the_undisturbed_layer's_highest_heavy_atom_Å": -0.7, "bader_charge_of_the_bound_molecule_e": -0.09, "binding_energy_eV": {"r²SCAN+rVV10": -0.51, "rev-vdW-DF2": -0.35, "optB88-vdW": -0.58, "HSE06-D3(BJ)": -0.58, "spread": "0.23 eV (45%)"}, "vibrations": "estimated", "desorption": {"log10_rate_constant_per_second": {"r²SCAN+rVV10": [12.8, "at once", "at once"], "rev-vdW-DF2": ["at once", "at once", "at once"], "optB88-vdW": [12.2, "at once", "at once"], "HSE06-D3(BJ)": [12.2, "at once", "at once"]}}}, "fastest_reaction_by_r²SCAN+rVV10_at_400_C": {"doubts": ["Some of these results are doubtful; see the notes after them."], "sort": "exchange of its Cl with the face's O–H", "lengths_at_its_top_Å": {"O–H, parting": 1.41, "H–Cl, forming": 1.42, "Mo–O, forming": 1.82}, "reaction_energy_with_the_by_product_in_the_gas_eV": {"r²SCAN+rVV10": 0.06, "rev-vdW-DF2": 0.25, "optB88-vdW": 0.05, "HSE06-D3(BJ)": 0.14, "spread": "0.20 eV"}, "vibrations": "calculated and from the clean face and estimated", "log10_prefactor_per_second_at_400_C": 10.7, "notes_on_the_results": {"doubts": ["Its saddle wasn't followed down to the reactants and the products.", "In the learned potential its products didn't keep the equation's bonds while they lay together on the surface, so only their energy apart is given.", "Other bonds changed too, or an inhibitor was pushed up, and the energies include that."]}}, "other_reactions": [{"doubts": ["Some of these results are doubtful; see the notes after them."], "notes_on_the_results": {"doubts": ["At 400 °C its product mostly falls back.", "Its saddle wasn't followed down to the reactants and the products."]}}, {"doubts": ["Some of these results are doubtful; see the notes after them."], "r²SCAN+rVV10": {"reaction_energy_with_the_by_product_in_the_gas_eV": -0.16}, "notes_on_the_results": {"doubts": ["Its saddle wasn't followed down to the reactants and the products.", "Its saddle is so flat that the precursor's and the reacting atoms' vibrations show no unstable mode, so it may be only a shoulder.", "Other bonds changed too, or an inhibitor was pushed up, and the energies include that."]}}], "notes_on_the_results": {"doubts": ["D3's coefficients for Mo switch near these structures, by a step of about 0.15 eV for each such atom, so HSE06-D3(BJ)'s values are less sure."]}}}, "precursor_on_a_layer_with_one_molecule_missing": {"oxidised Co": {"note": "These take the layer as given, though r²SCAN+rVV10 doesn't show it to stay at 400 or 550 °C.", "cell": "1.40 nm², with 164 atoms in the slab and its layer, 1×1 k-points and a cutoff of 540 eV", "doubts": ["Some of these results are doubtful; see the notes after them."], "whole_molecule": {"held_by": "bonding of its Mo to the face's O, bonding of its O to the face's Co and hydrogen bonding of its Cl to the face's H", "shortest_distances_Å": {"its O to the face's Co": 2.03, "its Mo to the face's O": 2.03}, "height_of_its_Mo_above_the_undisturbed_layer's_highest_heavy_atom_Å": -2.4, "bader_charge_of_the_bound_molecule_e": -0.39, "binding_energy_eV": {"r²SCAN+rVV10": -2.24, "rev-vdW-DF2": -2.0, "optB88-vdW": -2.19, "HSE06-D3(BJ)": -2.17, "spread": "0.24 eV (11%)"}, "vibrations": "estimated", "desorption": {"log10_prefactor_per_second_at_400_C": 17.7, "log10_rate_constant_per_second": {"r²SCAN+rVV10": [-3.1, 1.5, 4.5], "rev-vdW-DF2": [-0.8, 3.3, 5.9], "optB88-vdW": [-2.6, 4.8], "HSE06-D3(BJ)": [-2.5, 2.1, 4.9]}}}, "other_reactions": [{"equation": "O–H* + MoO₂Cl₂ → O–MoO₂Cl* + HCl", "r²SCAN+rVV10": {"reaction_energy_with_the_by_product_in_the_gas_eV": -0.66}, "notes_on_the_results": {"doubts": ["The search met a form of the layer that lies 0.23 eV below the one that it was given, and its energies count from that."]}}, {"equation": "[C₆H₆N]* + MoO₂Cl₂ → Cl* + [C₆H₆N]MoO₂Cl, where the inhibitor's group is in square brackets", "doubts": ["Some of these results are doubtful; see the notes after them."], "r²SCAN+rVV10": {"reaction_energy_with_the_by_product_in_the_gas_eV": -0.68}, "notes_on_the_results": {"doubts": ["Its saddle wasn't followed down to the reactants and the products.", "Its product is a lower form that another search met, perhaps at another place, and no path to that form was searched.", "Other bonds changed too, or an inhibitor was pushed up, and the energies include that."]}}], "notes_on_the_results": {"doubts": ["Other bonds changed too, or an inhibitor was pushed up, and the energies include that."]}}, "HfO₂": {"note": "These take the layer as given, though r²SCAN+rVV10 doesn't show it to stay at 250 or 400 or 550 °C.", "doubts": ["Some of these results are doubtful; see the notes after them."], "not_searched": ["The clean face's reaction O–H* + MoO₂Cl₂ → O–MoOCl₂(OH)* wasn't searched here.", "The products of scission of its Mo–Cl bond were only the bound precursor, with a bridging ligand."], "whole_molecule": {"held_by": "bonding of its Mo to the face's O, bonding of its O to the face's Hf and bonding of its Cl to the face's Hf", "shortest_distances_Å": {"its Mo to the face's O": 2.04, "its O to the face's Hf": 2.38}, "height_of_its_Mo_above_the_undisturbed_layer's_highest_heavy_atom_Å": -4.0, "bader_charge_of_the_bound_molecule_e": -0.22, "binding_energy_eV": {"r²SCAN+rVV10": -1.29, "rev-vdW-DF2": -0.87, "optB88-vdW": -1.14, "HSE06-D3(BJ)": -1.29, "spread": "0.42 eV (33%)"}, "vibrations": "estimated", "desorption": {"log10_prefactor_per_second_at_400_C": 18.3, "log10_rate_constant_per_second": {"r²SCAN+rVV10": [6.0, 8.7, 10.5], "rev-vdW-DF2": [10.0, 11.9, 13.0], "optB88-vdW": [7.4, 9.8, 11.4], "HSE06-D3(BJ)": [6.0, 8.8, 10.5], "spread": [4.0, 3.2, 2.5]}}}, "fastest_reaction_by_r²SCAN+rVV10_at_400_C": {"doubts": ["Some of these results are doubtful; see the notes after them."], "sort": "exchange of its Cl with the face's O–H", "lengths_at_its_top_Å": {"O–H, parting": 1.4, "H–Cl, forming": 1.44, "Mo–O, forming": 1.89}, "reaction_energy_with_the_by_product_in_the_gas_eV": {"r²SCAN+rVV10": -0.41, "rev-vdW-DF2": -0.22, "optB88-vdW": -0.4, "HSE06-D3(BJ)": -0.64, "spread": "0.42 eV (102%)"}, "vibrations": "calculated and from the clean face and estimated", "log10_prefactor_per_second_at_400_C": 13.2, "notes_on_the_results": {"doubts": ["Its own way in had a hump, which isn't counted, since in the learned potential another pose gets to the face more easily. No path between the two was searched.", "In DFT its products didn't keep the equation's bonds while they lay together on the surface, so only their energy apart is given.", "Other bonds changed too, or an inhibitor was pushed up, and the energies include that."]}}, "notes_on_the_results": {"doubts": ["Other bonds changed too, or an inhibitor was pushed up, and the energies include that.", "D3's coefficients for Mo switch near these structures, by a step of about 0.14 eV for each such atom, so HSE06-D3(BJ)'s values are less sure."]}}}, "comparison": {"about": "These are calculated steps on ideal slabs, and no forecast of whether or where a film grows, even where the methods agree. A rule that we built on such steps called 22 of 50 published cases of selective deposition rightly (44%), where always saying “no selectivity” gets 25. What follows comes from the same states as the rates above. The precursor's uptake is how often an empty site gains it for at least a second. Where the bound molecule stays that long, every collision is assumed to count, less any that a calculated saddle before that state turns back. Otherwise it's the collisions times the chance of its likeliest reaction that leaves its central atom there. It has a range where a product can fall back or carry that atom off, or where the whole molecule, if it ignored its neighbours, would fill most sites but leaves within a second, as the further step that uses that state up takes a second or no time. Where r²SCAN+rVV10 has a by-product leave within that second, its calculated exit is the further step, and gives no range. By our own criterion the inhibitor stays where a lone molecule takes the layer's form within 100 s at 100 Pa, and then can't return to the gas within a second. A form that loses an H to a metal, or an acidic one to a bare metallic nitride's N or a metal's adsorbed O (whose hop to the metal is assumed), stays instead unless it's over 0.2 eV uphill in free energy, with that H adsorbed or gone as H₂ at 0.1 Pa, and always where we lack the H's energy. The layer is then taken to be complete, unless heat removes one of its molecules, or takes one over the top of a scission on a metal (other than a β hydrogen's), within a second, which may only thin it, and the precursor then has no rate. Nor has it where a form that wouldn't last crosses such a top, or loses one of two fragments other than H, sooner than it returns to the gas. Otherwise, where no form stays the surface is taken to be clean, though a few molecules may still break there, and where only another form does, whose layer wasn't calculated, the precursor has no rate. A layer is full by our own cut-off on what a further molecule gains, and a missing molecule's site is as it was before the inhibitor came. Further bonds, cross-links and reactions of a molecule's leftover ligands are left out, and only a few sorts of loss were searched. A form that has given off a by-product is assumed not to return, though on a hydroxylated oxide it might, by taking a neighbouring OH's proton.", "the_inhibitor's_fate": {"oxidised Co": {"r²SCAN+rVV10": ["stays", "thins or decomposes", "thins or decomposes"], "rev-vdW-DF2": ["thins or decomposes", "thins or decomposes", "thins or decomposes"], "optB88-vdW": ["thins or decomposes", "thins or decomposes", "thins or decomposes"], "HSE06-D3(BJ)": ["stays", "thins or decomposes", "thins or decomposes"]}, "HfO₂": {"r²SCAN+rVV10": ["thins or decomposes", "thins or decomposes", "thins or decomposes"], "rev-vdW-DF2": ["thins or decomposes", "thins or decomposes", "thins or decomposes"], "optB88-vdW": ["thins or decomposes", "thins or decomposes", "thins or decomposes"], "HSE06-D3(BJ)": ["thins or decomposes", "thins or decomposes", "thins or decomposes"], "ωB97M-V": ["thins or decomposes", "thins or decomposes", "thins or decomposes"]}}, "log10_of_the_precursor's_uptake_on_oxidised Co_over_that_on_HfO₂": {"without the inhibitor": {"r²SCAN+rVV10": [0.0, 0.0, 0.0], "rev-vdW-DF2": [0.0, 0.0, 0.1], "optB88-vdW": [0.0, 0.0, 0.0], "HSE06-D3(BJ)": [0.0, 0.0, 0.0], "spread": [0.0, 0.0, 0.1]}}, "at_400_C": {"the inhibitor": "By r²SCAN+rVV10, on oxidised Co the inhibitor thins or decomposes, and on HfO₂ it thins or decomposes. On oxidised Co heat removes a better-held molecule of the layer in very roughly 10^-4 s (C₆H₆N* + H* → aniline, +2.0 eV). What that leaves can differ from the calculated gap. On oxidised Co H₂ removes a better-held molecule of the layer in very roughly 10^0 s (C₆H₆N* + H₂ → aniline + H*, +1.1 eV). What that leaves can differ from the calculated gap. On HfO₂ heat removes a better-held molecule of the layer in very roughly 10^-8 s (C₆H₆N* + H* → aniline, +1.1 eV). What that leaves can differ from the calculated gap.", "without the inhibitor": "By r²SCAN+rVV10, on oxidised Co the precursor binds by 3.1 eV and stays, and is assumed to be taken up at every collision, which is an upper limit, as any barrier on its way in is left out. On oxidised Co the face has to rearrange to reach its bound state. On HfO₂ the precursor is taken up by reacting (O–H* + MoO₂Cl₂ → O–MoO₂Cl* + HCl), at very roughly 10^4 s⁻¹. On HfO₂ the top is approximate, so the rate is rough. Its calculated uptake is within tenfold on the two by all 4 methods. It's over 1 s⁻¹ on both by all 4 methods."}}}